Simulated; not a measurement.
{"formula": "YRh4Ag", "space_group": "F-43m", "property": "Bader charges", "method": {"name": "r²SCAN, with Bader's analysis of the density", "program": "our DFT code", "known_error": "In our tests on over 100 crystals, our DFT code's and VASP's mean charges of an element differed by 0.01 e in the median, and by about 0.3 e at most, in perchlorates, where our DFT code's match a calculation with all the electrons."}, "notes": ["A Bader charge is not an oxidation state: in a salt it's usually smaller, and in an alloy it also counts how the atoms share the space.", "Our own script averages the atoms' charges, and gives any maximum of the density on a bond between two like atoms of a non-metal or metalloid to those atoms.", "Electrons between the atoms, as in an electride, count as an atom's unless the density has a maximum there."], "caution": "The crystal's structure or ground state is in some doubt; see the notes after the results.", "structure": {"cell": {"a": 7.368}, "sites": [["Y", "4a", 0, 0, 0], ["Rh", "16e", 0.6245, 0.6245, 0.6245], ["Ag", "4c", 0.25, 0.25, 0.25]], "relaxed_in": "r²SCAN", "starting_structure": "a calculated one from the Alexandria database"}, "values": {"mean_charges_e": {"Y": 1.8, "Rh": -0.45, "Ag": -0.01}, "mean_basin_volumes_Å3": {"Y": 13.8, "Rh": 17.1, "Ag": 17.7}}, "ground_state": {"method": "r²SCAN", "program": "our DFT code", "energy_above_hull_meV_per_atom": 81, "magnetic_order": "none", "kind_of_order_is_decided_in_this_method": false}, "notes_on_the_results": {"notes": ["The remaining notes are on the crystal's structure and ground state.", "The magnetic order is undecided, since the lowest states are too close to rank with confidence."]}, "run_times": {"this_property": ["Our DFT code, r²SCAN single point with Bader charges (6 atoms, 1,024 k-points): 19 s on 4 vCPUs (Intel Xeon)."]}}